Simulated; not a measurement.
{"reaction": "[Zn(C₆H₄O₂)(H₂O)₄] + C₆H₄O₂²⁻ ⇌ [Zn(C₆H₄O₂)₂(H₂O)]²⁻ + 3 H₂O", "what": "Binding of C₆H₄O₂²⁻, to give Zn(II) with 2 × catecholate, at a net charge of −2", "ligand": {"name": "catecholate", "as_a_neutral_molecule": "C₆H₆O₂", "SMILES_without_its_movable_protons,_and_with_its_donors_numbered": "[O-:1]c1ccccc1[O-:2]"}, "about": "An equilibrium in water at 25 °C and infinite dilution, of the sort that decides what wet etches, cleans and polishes dissolve and keep in solution. A complex here has one central atom, and is given in its lowest form found, with whatever number of bound waters that has. Ions and ligands are crossed to fill series, so many of these species would really precipitate, polymerise or react further, or form too slowly to be seen, and none of that is considered.", "series": ["Binding of C₆H₄O₂²⁻, to give M(II) with 2 × catecholate, at a net charge of −2", "Binding of L, with a charge of −2, to give Zn(II) with 2 × L, at a net charge of −2", "Binding of C₆H₄O₂²⁻, to give Zn(II) with n × catecholate, at a net charge of +2 − 2n"], "method": {"solvent": "There are two models of the water, both inside a continuum. The fuller one gives each solute 12 explicit outer waters, beyond any that are bound to its centre. The other has no outer waters. The continuum has no hydrogen bonds, and hydrates small or highly charged ions too weakly, so without outer waters a reaction that neutralises charge is often too favourable by many powers of ten.", "structures": "The learned potential OrbMol-v2, with a cheap continuum and corrections from DFT, searched the number of bound waters, the donors, the protons' places, the shape and the conformation. The lowest forms were then relaxed in B3LYP-D4 by PySCF, in C-PCM water with SMD's radii, with def2-SVP on H to F, def2-TZVP on heavier atoms (less the main groups' f functions), and diffuse functions on N, chalcogens and halogens. They were ranked by their free energy in ωB97M-V, the main method, less 8 kJ/mol for each bound water, which is our estimate of its gain from outer waters. The lowest was given outer waters, as were any close second and any likely form with one or two more bound waters, which may last only among outer ones. The lowest of those was then taken, by that method and the potential's vibrations, or by DFT's own where those were in doubt. It's used in every method. The model with no outer waters uses the form from which that cluster was begun, which needn't be its own lowest. Except under its clusters, a species is described below as it is with no outer waters.", "outer_waters": "The learned potential searched about 250 arrangements of the outer waters on that form, and B3LYP-D4 relaxed the whole of the likeliest cluster in which the solute keeps its protons and ligands. Its vibrations are from one-sided differences of DFT's forces, less the potential's estimate of their anharmonic error. A solute X has the chemical potential of X(H₂O)₁₂, less that of (H₂O)₁₂ at a twelfth of the liquid's concentration. One minimum so stands for the liquid's many arrangements. Bound waters may come off as it relaxes, which leaves more than 12 outer ones, and those further ones are subtracted at water's own chemical potential. The solute's conformation isn't searched again among the waters, so it may keep an inner hydrogen bond that they would really open. A free ligand, or an ion with only water's ligands, usually has the mean of two or three independent searches. Any CCSD(T) value with outer waters is ωB97M-V's, plus what CCSD(T) changes in the reaction without them, in which each proton is for this counted as H₃O⁺ less H₂O. There is none if a species has another form among the waters.", "free_energies": "All methods share the terms for nuclear motion: a rigid rotor with B3LYP-D4's unscaled harmonic vibrations, from differences of its forces, with Grimme's free-rotor entropy for modes under about 100 cm⁻¹. Small imaginary wavenumbers, which waters' nearly free turns often give, count as real. The terms include the spin's multiplicity and the symmetry number, which for a complex and its clusters is that of its donors on the nearest ideal polyhedron, halved if it's chiral and its ligand isn't. A linear complex has the whole molecule's, if that is larger. Other forms, conformers and orbital degeneracy aren't counted. Solutes are at 1 mol/L, and water is the pure liquid.", "energies": "Final energies are single points by PySCF, in the def2-TZVPD basis with density fitting, in SMD's continuum of water at 25 °C, with SMD18's radii for Br and I and at least 2 Å for each metal. Elements past Kr have def2's scalar-relativistic core potentials, and there is no other relativity, no spin–orbit coupling and no counterpoise correction. The second continuum is C-PCM, with 1.2 times the van der Waals radii (1.32 Å for H, and at least 2.4 Å for metals) and no surface tensions. The values in a vacuum are on the same structures. There most ions with two or more negative charges don't bind their last electrons, which only the basis holds in.", "water": "With outer waters, a water molecule's chemical potential is the step from (H₂O)₁₂ to (H₂O)₁₃, by the means of about 16 searches of each. Without them, it's that of one molecule in the continuum, at 55.34 mol/L.", "properties": "Charges, spins and Wiberg's bond orders are of ωB97M-V's orbitals in SMD, in intrinsic atomic orbitals that are built on the free atoms' Hartree–Fock orbitals. The frontier levels are that calculation's too, where the lowest empty one is often a diffuse state, and the dipole is about the centre of mass.", "tests": "Of 464 species that were searched again with twice the starts, 13 came out over 14 kJ/mol lower with outer waters, which is 2.5 powers of ten in a constant, and 13 as much higher. The largest fall was 25 kJ/mol. Of 925 searches of outer waters on ions that had several, 1 ended over 25 kJ/mol above their middle one, or the lower of two. Such a stray is left out, but wouldn't be noticed in a complex with a ligand, which nearly always has only one. In 189 reactions with no outer waters, ωB97M-V/def2-QZVPPD was 2.9 kJ/mol from the main method on average (4.2% of their free energies' mean size). In 189 reactions with no outer waters, ωB97M-V by Psi4 was 0.9 kJ/mol from the main method on average (1.3% of their free energies' mean size).", "runs": "The runs below include those on rival forms, whose warnings needn't apply to the forms that are used."}, "results": [{"model": "with 12 outer waters", "equation": "[Zn(C₆H₄O₂)(H₂O)₄] + C₆H₄O₂²⁻ ⇌ [Zn(C₆H₄O₂)₂(H₂O)]²⁻ + 3 H₂O", "known_error": "Against 553 binding constants that were measured, or follow from measured constants, ωB97M-V's values with 12 outer waters were 2.5 powers of ten off on average (50% of their mean size), with a mean error of +1.8. The other methods' average misses were: PBE0-D3(BJ) 3.3, r²SCAN-D4 2.9, CCSD(T) 2.5 (on 131). Between like-charged cases that differ only in the ion or the ligand, the 2741 changes were off by 67% of their measured mean size, and 92% of the 1754 of a power of ten or more had the right sign. Within one oxidation state, the 2708 changes were off by 67% of their measured mean size, and 92% of the 1736 of a power of ten or more had the right sign. The check of ωB97M-V, whose marks were 2 powers of ten, 50% and 85%, was missed. For the 172 with a ligand that we class, like this one, as binding by two donors, the mean error was +2.3, with a standard deviation of 1.8. For the 9 with this case's charges, the mean error was +1.2, with a standard deviation of 2.5. For the 45 with this ion, the mean error was +2.7, with a standard deviation of 2.1. For the 9 with this ligand, the mean error was +2.7, with a standard deviation of 2.2.", "scatter": "Independent searches of one solute's outer waters scatter by about 6 kJ/mol, which here is a standard deviation of about 1.5 in the value.", "log₁₀ K of binding": {"ωB97M-V": 9.9, "PBE0-D3(BJ)": 11.3, "r²SCAN-D4": 8.7}, "agreement": "The 3 methods agree in sign, and span 2.6, or 26% of ωB97M-V's value. They share the structures and the model of the water, whose errors aren't in that spread."}, {"model": "with no outer waters", "equation": "[Zn(C₆H₄O₂)(H₂O)₄] + C₆H₄O₂²⁻ ⇌ [Zn(C₆H₄O₂)₂]²⁻ + 4 H₂O", "known_error": "Against 553 binding constants that were measured, or follow from measured constants, ωB97M-V's values with no outer waters were 9.3 powers of ten off on average (185% of their mean size), with a mean error of +9.3. The other methods' average misses were: PBE0-D3(BJ) 10.0, r²SCAN-D4 10.1, LC-ωPBE-D3(BJ) 10.4, CCSD(T) 9.1 (on 188). Between like-charged cases that differ only in the ion or the ligand, the 2741 changes were off by 121% of their measured mean size, and 93% of the 1754 of a power of ten or more had the right sign. Within one oxidation state, the 2708 changes were off by 120% of their measured mean size, and 93% of the 1736 of a power of ten or more had the right sign. The check of ωB97M-V, whose marks were 2 powers of ten, 50% and 85%, was missed. For the 172 with a ligand that we class, like this one, as binding by two donors, the mean error was +9.8, with a standard deviation of 4.6. For the 9 with this case's charges, the mean error was +9.2, with a standard deviation of 4.6. For the 45 with this ion, the mean error was +8.0, with a standard deviation of 5.3. For the 9 with this ligand, the mean error was +15.7, with a standard deviation of 6.3.", "log₁₀ K of binding": {"ωB97M-V": 23.3, "PBE0-D3(BJ)": 24.2, "r²SCAN-D4": 22.1, "LC-ωPBE-D3(BJ)": 26.3}, "agreement": "The 4 methods agree in sign, and span 4.2, or 18% of ωB97M-V's value. They share the structures and the model of the water, whose errors aren't in that spread.", "in_another_continuum": {"ωB97M-V in C-PCM": 30.4}}], "free_energy's_parts_kJ_per_mol": {"ωB97M-V energy in a vacuum": -401.9, "ωB97M-V SMD solvation": 324.6, "B3LYP-D4 nuclear motion, with spin and symmetry": -55.7, "total with no outer waters": -133.0, "ωB97M-V change to the model with outer waters": 76.4, "total with 12 outer waters": -56.6}, "species": [{"species": "[Zn(C₆H₄O₂)(H₂O)₄]", "spin": "singlet", "coordination_number": 6, "shape": "octahedral", "opposite_each_other": ["H₂O and H₂O", "H₂O and phenolic O of C₆H₄O₂", "H₂O and phenolic O of C₆H₄O₂"], "bonds_to_the_centre": [{"donor": "phenolic O of C₆H₄O₂", "B3LYP-D4_lengths_Å": [2.013, 2.015], "ωB97M-V_bond_orders": [0.16, 0.16]}, {"donor": "H₂O", "B3LYP-D4_lengths_Å": [2.167, 2.175, 2.236, 2.252], "ωB97M-V_bond_orders": [0.1, 0.1, 0.08, 0.08]}], "ωB97M-V_charges_e": {"Zn": 1.55, "C₆H₄O₂": -1.77, "H₂O, on average": 0.05}, "most_positive_proton": {"on": "O", "ωB97M-V_charge_e": 0.431, "B3LYP-D4_bond_length_Å": 0.971}, "ωB97M-V_levels_eV": {"highest filled": -7.016, "lowest empty": 0.505}, "ωB97M-V_dipole_D": 16.01, "ωB97M-V_SMD_solvation_energy_kJ_per_mol": -215.7, "B3LYP-D4_zero_point_energy_kJ_per_mol": 478.4, "symmetry_number": 2, "searched": {"relaxations by the learned potential": 528, "constitutions ranked by DFT": 54, "forms that DFT began to relax": 15}, "other_forms": [{"form": "[Zn(C₆H₄O₂)(H₂O)₃]", "spin": "singlet", "shape": "trigonal bipyramidal", "donors": {"phenolic O of C₆H₄O₂": 2, "H₂O": 3}, "free_energy_above_it_with_no_outer_waters_kJ_per_mol": {"ωB97M-V": -5.1, "PBE0-D3(BJ)": -8.6, "r²SCAN-D4": -2.6, "LC-ωPBE-D3(BJ)": -11.0}}, {"form": "[Zn(C₆H₅O₂)(OH)(H₂O)₂]", "spin": "singlet", "shape": "trigonal bipyramidal", "donors": {"phenolic OH of C₆H₅O₂": 1, "phenolic O of C₆H₅O₂": 1, "OH": 1, "H₂O": 2}, "the_ligands'_movable_protons_are_on": {"phenolic O, bound to the centre": 1}, "free_energy_above_it_with_no_outer_waters_kJ_per_mol": {"ωB97M-V": 4.1, "PBE0-D3(BJ)": 3.2, "r²SCAN-D4": 11.8, "LC-ωPBE-D3(BJ)": -3.4}}], "forms_compared_with_outer_waters": {"about": "Each is from its own search, and as DFT left it. Their free energies are by ωB97M-V and the learned potential's vibrations, and are unsure by about 10 kJ/mol. ", "forms": [{"form": "[Zn(C₆H₄O₂)(H₂O)₄]", "spin": "singlet", "shape": "octahedral", "donors": {"phenolic O of C₆H₄O₂": 2, "H₂O": 4}, "free_energy_kJ_per_mol": 0}, {"form": "[Zn(C₆H₄O₂)(H₂O)₃]", "spin": "singlet", "shape": "trigonal bipyramidal", "donors": {"phenolic O of C₆H₄O₂": 2, "H₂O": 3}, "free_energy_kJ_per_mol": 6}]}, "its_clusters_with_outer_waters": [{"hydrogen_bonds_given_to_the_outer_waters": 7, "hydrogen_bonds_taken_from_them": 6, "ωB97M-V_charge_on_them_e": -0.04, "B3LYP-D4_bonds_to_the_centre_Å": {"phenolic O of C₆H₄O₂": [2.053, 2.058], "H₂O": [2.145, 2.159, 2.198, 2.236]}, "ωB97M-V_chemical_potential_less_that_with_no_outer_waters_kJ_per_mol": -37.2}]}, {"species": "C₆H₄O₂²⁻", "spin": "singlet", "ωB97M-V_most_negative_donor's_charge_e": -0.92, "ωB97M-V_levels_eV": {"highest filled": -6.271, "lowest empty": 1.374}, "ωB97M-V_dipole_D": 12.17, "ωB97M-V_SMD_solvation_energy_kJ_per_mol": -926.7, "B3LYP-D4_zero_point_energy_kJ_per_mol": 218.0, "symmetry_number": 2, "searched": {"relaxations by the learned potential": 132, "constitutions ranked by DFT": 1, "forms that DFT began to relax": 3}, "its_clusters_with_outer_waters": [{"hydrogen_bonds_given_to_the_outer_waters": 0, "hydrogen_bonds_taken_from_them": 6, "ωB97M-V_charge_on_them_e": -0.68, "ωB97M-V_chemical_potential_less_that_with_no_outer_waters_kJ_per_mol": -67.7}, {"hydrogen_bonds_given_to_the_outer_waters": 0, "hydrogen_bonds_taken_from_them": 6, "ωB97M-V_charge_on_them_e": -0.68, "ωB97M-V_chemical_potential_less_that_with_no_outer_waters_kJ_per_mol": -67.4}, {"hydrogen_bonds_given_to_the_outer_waters": 0, "hydrogen_bonds_taken_from_them": 6, "ωB97M-V_charge_on_them_e": -0.65, "ωB97M-V_chemical_potential_less_that_with_no_outer_waters_kJ_per_mol": -65.4}]}, {"species": "[Zn(C₆H₄O₂)₂]²⁻", "spin": "singlet", "coordination_number": 4, "shape": "distorted tetrahedral", "bonds_to_the_centre": [{"donor": "phenolic O of C₆H₄O₂", "B3LYP-D4_lengths_Å": [1.986, 1.987, 1.988, 1.989], "ωB97M-V_bond_orders": [0.17, 0.17, 0.17, 0.17]}], "ωB97M-V_charges_e": {"Zn": 1.53, "C₆H₄O₂, on average": -1.77}, "ωB97M-V_levels_eV": {"highest filled": -7.042, "lowest empty": 1.005}, "ωB97M-V_dipole_D": 0.04, "ωB97M-V_SMD_solvation_energy_kJ_per_mol": -694.6, "B3LYP-D4_zero_point_energy_kJ_per_mol": 450.9, "symmetry_number": 4, "searched": {"relaxations by the learned potential": 264, "constitutions ranked by DFT": 31, "forms that DFT began to relax": 9}, "B3LYP-D4_harmonic_wavenumbers_cm⁻¹": "19 23 36 105 108 170 180 190 256 257 298 313 314 473 474 514 522 523 524 584 584 613 613 619 622 750 750 760 761 790 792 860 863 871 871 929 930 970 971 1044 1044 1105 1106 1140 1141 1225 1225 1270 1280 1286 1286 1352 1352 1469 1469 1509 1512 1606 1606 1616 1617 3152 3152 3157 3157 3168 3168 3181 3181", "B3LYP-D4_atoms_Å": "Zn 0.000 0.000 0.000; O 1.039 -1.173 1.225; C 0.611 -0.961 2.478; C 1.148 -1.635 3.585; C 0.679 -1.387 4.887; C -0.339 -0.453 5.093; C -0.891 0.233 3.997; C -0.439 -0.001 2.690; O -0.947 0.637 1.625; H 1.946 -2.364 3.413; H 1.116 -1.926 5.732; H -0.710 -0.251 6.102; H -1.690 0.966 4.148; O 0.904 1.222 -1.279; C 0.444 0.962 -2.512; C 0.896 1.648 -3.648; C 0.393 1.352 -4.927; C -0.576 0.358 -5.080; C -1.043 -0.342 -3.954; C -0.553 -0.064 -2.669; O -0.976 -0.718 -1.577; H 1.656 2.425 -3.519; H 0.764 1.902 -5.796; H -0.975 0.120 -6.070; H -1.802 -1.123 -4.063", "forms_compared_with_outer_waters": {"about": "Each is from its own search, and as DFT left it. Their free energies are by ωB97M-V and the learned potential's vibrations, and are unsure by about 10 kJ/mol. ", "forms": [{"form": "[Zn(C₆H₄O₂)₂(H₂O)]²⁻", "spin": "singlet", "shape": "trigonal bipyramidal", "donors": {"phenolic O of C₆H₄O₂": 4, "H₂O": 1}, "free_energy_kJ_per_mol": 0}, {"form": "[Zn(C₆H₄O₂)₂]²⁻", "spin": "singlet", "shape": "tetrahedral", "donors": {"phenolic O of C₆H₄O₂": 4}, "free_energy_kJ_per_mol": 4}]}, "its_clusters_with_outer_waters": [{"its_form_in_this_cluster": {"form": "[Zn(C₆H₄O₂)₂(H₂O)]²⁻", "spin": "singlet", "shape": "trigonal bipyramidal", "donors": {"phenolic O of C₆H₄O₂": 4, "H₂O": 1}}, "hydrogen_bonds_given_to_the_outer_waters": 2, "hydrogen_bonds_taken_from_them": 8, "ωB97M-V_charge_on_them_e": -0.62, "B3LYP-D4_bonds_to_the_centre_Å": {"phenolic O of C₆H₄O₂": [2.026, 2.028, 2.072, 2.093], "H₂O": [2.131]}, "ωB97M-V_chemical_potential_less_that_with_no_outer_waters_kJ_per_mol": -63.8}], "the_first_cluster's_B3LYP-D4_atoms_Å": "Zn 0.000 0.000 0.000; O 0.655 1.017 -1.625; C 1.999 1.047 -1.685; C 2.696 1.626 -2.753; C 4.100 1.638 -2.770; C 4.815 1.068 -1.714; C 4.129 0.486 -0.635; C 2.728 0.470 -0.601; O 2.029 -0.070 0.414; H 2.124 2.069 -3.574; H 4.628 2.093 -3.613; H 5.908 1.071 -1.721; H 4.679 0.038 0.197; O -0.710 0.358 1.866; C -2.050 0.207 1.903; C -2.769 0.131 3.102; C -4.168 -0.002 3.090; C -4.853 -0.058 1.874; C -4.144 0.014 0.664; C -2.749 0.148 0.659; O -2.026 0.236 -0.469; H -2.223 0.183 4.047; H -4.714 -0.061 4.035; H -5.942 -0.161 1.858; H -4.669 -0.032 -0.294; O -0.211 -2.100 -0.289; H 0.672 -2.539 -0.200; H -0.573 -2.276 -1.178; O 0.815 -0.626 3.819; H 1.640 -0.130 3.599; H 0.176 -0.284 3.133; O 1.379 -3.180 3.100; H 1.144 -2.252 3.379; H 0.534 -3.653 3.076; O -0.868 0.683 -3.799; H -0.234 0.806 -3.040; H -1.634 1.221 -3.523; O -4.665 -1.050 -3.293; H -4.717 -0.083 -3.264; H -3.739 -1.251 -3.014; O -0.468 3.389 -1.084; H -1.375 3.203 -1.403; H 0.011 2.549 -1.320; O 2.303 -2.744 0.500; H 2.322 -1.750 0.504; H 2.022 -2.973 1.417; O -0.412 3.039 1.646; H -0.423 3.182 0.665; H -0.480 2.054 1.760; O -2.060 -1.518 -2.466; H -1.590 -0.922 -3.091; H -2.148 -0.928 -1.666; O 2.954 0.791 2.777; H 2.690 1.739 2.783; H 2.643 0.461 1.890; O -3.076 3.662 2.178; H -2.124 3.474 1.999; H -3.219 4.551 1.822; O -2.777 2.127 -2.144; H -3.724 2.300 -2.047; H -2.563 1.397 -1.489; O 2.100 3.462 2.622; H 1.176 3.360 2.275; H 1.999 3.910 3.475"}], "run_times": ["a search by a learned potential (OrbMol-v2, with a cheap continuum), with single points by B3LYP-D4 in C-PCM water in PySCF, 3 runs (3 to 28 atoms): 18 to 684 s each on 8 vCPUs (AMD EPYC).", "relaxation of the likeliest forms by B3LYP-D4 in C-PCM water, in PySCF, 4 runs (22 to 28 atoms): 301 to 1,030 s each on 8 vCPUs (AMD EPYC, Intel Xeon).", "a search by a learned potential (OrbMol-v2, with a cheap continuum), with single points and forces by B3LYP-D4 in C-PCM water in PySCF, 2 runs (28 atoms): 1,023 to 1,081 s each on 8 vCPUs (AMD EPYC).", "relaxation of the likeliest forms by B3LYP-D4 in C-PCM water, in PySCF, 2 runs (3 to 12 atoms): 17 to 85 s each on 4 vCPUs (AMD EPYC).", "vibrations by B3LYP-D4 in C-PCM water, in PySCF, 2 runs (3 to 12 atoms): 5 to 221 s each on 4 vCPUs (AMD EPYC).", "def2-TZVPD single points in PySCF, in four functionals in SMD water, and in ωB97M-V also in C-PCM and a vacuum, 10 runs (3 to 25 atoms): 11 to 1,604 s each on 4 vCPUs (AMD EPYC, Intel Xeon).", "def2-TZVPD single points in PySCF, in four functionals in SMD water, and in ωB97M-V also in C-PCM and a vacuum, 5 runs (25 to 31 atoms): 670 to 1,413 s each on 8 vCPUs (AMD EPYC).", "vibrations by B3LYP-D4 in C-PCM water, in PySCF, 5 runs (22 to 25 atoms): 520 to 956 s each on 16 vCPUs (AMD EPYC, Intel Xeon).", "a search of outer waters by a learned potential (OrbMol-v2, with a cheap continuum), 7 runs (48 to 64 atoms): 764 to 2,193 s each on 32 vCPUs (AMD EPYC, Intel Xeon).", "relaxation with outer waters by B3LYP-D4 in C-PCM water, in PySCF, 5 runs (48 to 61 atoms): 545 to 1,096 s each on 16 vCPUs (AMD EPYC, Intel Xeon).", "def2-TZVPD single points in PySCF, in three functionals in SMD water, 3 runs (58 to 61 atoms): 1,072 to 1,308 s each on 32 vCPUs (AMD EPYC, Intel Xeon).", "vibrations with outer waters by B3LYP-D4 in C-PCM water, in PySCF, 13 runs (48 to 64 atoms): 985 to 3,855 s each on 32 vCPUs (AMD EPYC, Intel Xeon).", "def2-TZVPD single points in PySCF, in three functionals in SMD water, 3 runs (48 atoms): 778 to 1,150 s each on 16 vCPUs (AMD EPYC, Intel Xeon).", "a search by a learned potential (OrbMol-v2, with a cheap continuum), with single points and forces by B3LYP-D4 in C-PCM water in PySCF (37 atoms): 1,710 s on 16 vCPUs (AMD EPYC).", "relaxation of the likeliest forms by B3LYP-D4 in C-PCM water, in PySCF (34 atoms): 1,087 s on 16 vCPUs (AMD EPYC).", "a search for forms with more bound waters by a learned potential (OrbMol-v2, with a cheap continuum), with single points by B3LYP-D4 in C-PCM water in PySCF (31 atoms): 183 s on 8 vCPUs (AMD EPYC).", "relaxation with outer waters by B3LYP-D4 in C-PCM water, in PySCF, 2 runs (61 to 64 atoms): 1,218 to 2,129 s each on 32 vCPUs (AMD EPYC).", "def2-TZVPD single points in PySCF, in three functionals in SMD water (64 atoms): 1,245 s on 60 vCPUs (Intel Xeon)."]}